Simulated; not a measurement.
{"formula": "FeNp2N3", "space_group": "Immm", "property": "magnetic ground state among collinear orders", "method": {"name": "r²SCAN", "program": "dft", "known_error": "On compounds of Ce, Yb and the actinides in our tests, it told rightly whether a magnet has a net moment or is an antiferromagnet in 29 of 41, and gave moments to 30 of 43 that have no magnetic order."}, "notes": ["The moments are spins alone, and a site's is that within a sphere whose radius is about 0.4 of its atom's shortest bond.", "A label such as N1 counts that element's sites, in the structure's order.", "The values with spin–orbit coupling rest on a further run, with no atom moved and the spins started along c. All the others leave it out. A small change in an actinide's spin doesn't show that the coupling matters little.", "The polarisation is averaged over about 0.1 eV.", "Moments that are too large can reverse the polarisation's sign, as they do in iron.", "A partly filled 5f shell has several states in r²SCAN, and a calculation can end in one that is up to 0.1 eV per atom above the lowest, with another gap and another ranking of the magnetic orders. In our tests, r²SCAN's volumes for metals with moments on uranium, plutonium or americium ran from 6% too small to 15% too large.", "The moments on neptunium are the spins alone, without the orbital moment, which opposes the spin and is usually as large or larger. The real moments on neptunium, and their order, may be quite different, and in many such metals they vanish.", "The fillings of the 5f orbitals in these states weren't compared, so some of the difference between them may not be a coupling of the spins.", "In our tests r²SCAN made most magnetic metals' net moments too large, a few by over half. A weak moment can be several times too large, and even a large one may not be real.", "DFT can miss strong correlation in the 5f bands of neptunium, so the real states at the Fermi level may be quite different.", "r²SCAN puts the magnetic metals Cr, Fe and Co too low in energy beside many of their compounds, so this crystal's energy above the hull may be too high."], "caution": "Some of these results are doubtful; see the notes after them.", "structure": {"cell": {"a": 3.406, "b": 3.74, "c": 12.194}, "sites": [["Fe", "2a", 0, 0, 0], ["Np", "4i", 0, 0, 0.3553], ["N", "2d", 0.5, 0, 0.5], ["N", "4i", 0, 0, 0.1653]], "relaxed_in": "r²SCAN", "starting_structure": "a guess, made by putting other elements into another crystal's structure, and relaxing or resizing it with learned potentials"}, "values": {"magnetic_order": "ferrimagnetic", "kind_of_order_is_decided_in_this_method": true, "net_moment_μB_per_formula_unit": 4.38, "magnetisation_T": 0.66, "site_moments_μB": {"Fe": -2.21, "Np": 2.88, "N1": -0.15, "N2": -0.14}, "spin_polarisation_at_fermi_level_percent": 71, "with_spin_orbit": {"sizes_of_spin_moments_μB": {"Fe": 2.16, "Np": 2.68, "N": 0.14}, "net_spin_moment_μB_per_formula_unit": 4.0}, "without_it_on_the_same_k_points": {"sizes_of_spin_moments_μB": {"Fe": 2.18, "Np": 2.88, "N": 0.15}, "net_spin_moment_μB_per_formula_unit": 4.43}, "list_of_orders": [{"order": "the ground state's order (spins opposed in all of the Fe–Np pairs at 3.10 Å, none of the Np–Np pairs at 3.60 Å, none of the Fe–Fe pairs at 3.72 Å, all of the Fe–Np pairs at 4.42 Å and none of the Np–Np pairs at 4.97 Å)", "energy_meV_per_magnetic_atom": -87}, {"order": "spins opposed in all of the Fe–Np pairs at 3.10 Å, all of the Np–Np pairs at 3.60 Å, none of the Fe–Fe pairs at 3.72 Å, none of the Fe–Np pairs at 4.42 Å and none of the Np–Np pairs at 4.97 Å", "energy_meV_per_magnetic_atom": -45}, {"order": "spins opposed in half of the Fe–Np pairs at 3.10 Å, half of the Np–Np pairs at 3.60 Å, all of the Fe–Fe pairs at 3.72 Å, none of the Fe–Np pairs at 4.42 Å and all of the Np–Np pairs at 4.97 Å", "energy_meV_per_magnetic_atom": -14.4}, {"order": "spins opposed in half of the Fe–Np pairs at 3.10 Å, half of the Np–Np pairs at 3.60 Å, all of the Fe–Fe pairs at 3.72 Å, all of the Fe–Np pairs at 4.42 Å and all of the Np–Np pairs at 4.97 Å", "energy_meV_per_magnetic_atom": -10.1}, {"order": "parallel spins", "energy_meV_per_magnetic_atom": 0}]}, "ground_state": {"method": "r²SCAN", "program": "dft", "energy_above_hull_meV_per_atom": 32}, "notes_on_the_results": {"notes": ["By their coarse meshes of k-points, the list's energies can be several meV off.", "Spins are opposed in all of the Fe–Np pairs at 3.08 Å and in none of the Fe–Fe pairs at 3.41 Å. The pairs that N bridges at over 140° are Fe–N–Fe at 3.74 Å (180°), all parallel; Fe–N–Np at 4.33 Å (180°), all opposed; and Np–N–Np at 4.90 Å (180°) and 5.06 Å (169°), all parallel.", "This is the lowest state found from 18 collinear starts. The list's distances and energies, per Fe or Np atom, are from rougher runs with fewer k-points, on the structure relaxed from parallel spins. With the two compared states relaxed and with the full k-points, this state lies 100 meV per Fe or Np atom below parallel spins. The list leaves out further states, from +3.6 up."]}}